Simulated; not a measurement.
{"formula": "LuNbO4", "space_group": "I4_1/a", "property": "point defect", "of": {"defect": "W on Nb's site"}, "method": {"name": "r²SCAN supercell at one k-point, searched from several starting structures in PBEsol, relaxed in VASP, given its energies by single points in our DFT code, corrected for its size, and set against HSE06's band edges", "program": "VASP 6.6.1 for the supercells' structures, with our DFT code for their energies, our DFT code for the band edges and the permittivity, and pydefect 0.10.1 for the correction", "known_error": "Twenty donors' levels were 0.15 eV from measured ones on average, but the seven deeper than 0.1 eV were 0.4 off and the worst 1.4; formation energies were 0.5 eV off for Schottky and Frenkel pairs, nearly all in halides, and a like calculation of neutral oxygen vacancies was 0.8 eV off. All those tests but the oxygen vacancies' had VASP's energies for the supercells, and not our DFT code's. The cells weren't relaxed again in our DFT code, which would usually change the energies only slightly. A capture's relaxation and emission peak are more sensitive to that."}, "notes": ["Charges from +1 to −1 were calculated, in a supercell of 60 atoms whose images lie 9.8 Å apart. There, at one mean-value k-point, away from Γ, VASP relaxed nine defect structures with PBEsol, and then, with r²SCAN, the best at each charge that the defect held. A relaxation stops, often at its first step in the second functional, once it is predicted to gain under 4 meV more in the first or 8 meV in the second, and that gain is counted. One that runs out of steps may have up to 50 meV left. The size correction (after Kumagai and Oba) uses a static permittivity of 15 to 23 by axis.", "Where W has a partly filled d or f shell, its levels are less sure, since r²SCAN misplaces such a shell.", "Each charge's spin was chosen at a k-point that splits degenerate levels, and in PBEsol unless another came close there, so a higher one may be the true one. Only the nearest neighbours are listed, so longer bonds may be left out. In such a compound of Nb, HSE06's gap may be too wide as well as too narrow, and the levels' depths err with it. The edges' error also passes into the formation energies of charged states, and of those with a shallow or localised carrier.", "Spin–orbit coupling is left out, though it is strong in the 5d shell of W, so any level or spin that involves that shell is less sure.", "The remaining notes are on the crystal's structure and ground state.", "In a wide-gap oxide of Ti, V, Nb, Ta, Mo or W, the gap in r²SCAN is typically 0 to 15% below the measured edge of absorption, by our tests."], "caution": "Some of these results are doubtful; see the notes after them.", "values": {"host_band_gap_eV": 5.35, "stable_charges": [1, 0], "further_charges_may_be_stable": true, "transition_levels": [{"charges": "+1/0", "above_valence_band_eV": 4.08, "below_conduction_band_eV": 1.27}], "formation_energy_with_fermi_level_at_valence_band_top_eV": {"+1": -3.51, "0": 0.57}, "formation_energy_with_fermi_level_in_mid_gap_eV": -0.84, "growth_for_these_energies": {"favours_the_defect": "most", "chemical_potentials_from_elements_at_0_K_eV": {"W": 0.0, "Nb": -2.62}, "in_equilibrium_with": ["solid WO₂ from the Materials Project", "solid Lu₂WO₆ from the Materials Project"]}, "unpaired_electrons": {"+1": 0, "0": 1}, "capture_of_a_carrier": {"charge_before": 0, "captures": "hole", "zero_phonon_line_eV": 4.08, "relaxation_energy_eV": null, "mean_phonon_energy_meV": null, "huang_rhys_factor": null, "classical_barrier_to_nonradiative_capture_eV": null, "emission_peak_if_radiative_eV": null, "emission_width_at_300_K_eV": null}}, "structure": {"origin_choice": 2, "cell": {"a": 5.134, "c": 10.816}, "sites": [["Lu", "4a", 0, 0.25, 0.125], ["Nb", "4b", 0, 0.25, 0.625], ["O", "16f", 0.1828, 0.0024, 0.2845]], "relaxed_in": "r²SCAN", "starting_structure": "a guess, made by putting other elements into another crystal's structure, and relaxing or resizing it with learned potentials"}, "ground_state": {"method": "r²SCAN", "program": "our DFT code", "energy_above_hull_meV_per_atom": 0, "magnetic_order": "none"}, "notes_on_the_results": {"notes": ["Aligned by the mean electrostatic potential, HSE06's valence-band top lies 0.72 eV below r²SCAN's, and its conduction-band bottom 0.46 eV above r²SCAN's, whose gap is 4.16 eV with the supercell's settings. Unless it is said below, a deep level stays put while those edges move, so its depth changes by that edge's shift.", "The formation energies and levels are from single points in our DFT code with r²SCAN, at the same k-point, on the structures that VASP relaxed: the perfect cell's and the defect's at charges of +1, 0 and −1. The elements' energies are our DFT code's too, as the chemical potentials are. The structures, the spins, the orbitals that decide which states count and the relaxation that follows a capture are VASP's. So are r²SCAN's own gap and band edges above, and the energy by which the perfect crystal traps a carrier, which therefore compares only roughly with the energies here.", "At a charge of +1, it has 4 O at 1.81 Å, where Nb had 4 O at 1.88 Å. At a charge of 0, with one unpaired electron and 79% of the atoms' spin on one W, it has 4 O at 1.86 Å, where Nb had 4 O at 1.88 Å. At a charge of −1, it has 4 O at 1.87 Å, where Nb had 4 O at 1.88 Å.", "At a charge of 0 the defect can capture a hole from the valence-band top, which frees 4.08 eV. The energy that the atoms then give to phonons is too sensitive to the small forces that were left on the initial structure, so it isn't given, and nor is what follows from it. Any error in HSE06's gap passes into these energies. Transitions within W's own d or f shells weren't calculated. The hole is taken from its band's edge, though by this method it first traps itself in this crystal, by 0.35 eV, which would lower the zero-phonon line by as much.", "At a charge of −1, but for the move of the conduction-band bottom to HSE06's, electrons are bound hardly more deeply than in the perfect crystal, if at all, and may lie on the host. So that charge isn't counted. Whether a charge more negative than 0 is stable isn't known, since that turns on an energy that this method can't give.", "These numbers aren't settled, and are only for information. With the Fermi level at the valence-band top, the formation energy came out at 5.89 eV at a charge of −1. Counted from the valence-band top, the runs put the level (0/−1) at 5.32 eV.", "O₂ is taken as no richer than at 1000 K and 1 bar, and all else is at 0 K. With the Fermi level less than 3.51 eV above the valence-band top its energy is below zero, so it would form until it had pushed the Fermi level back.", "Another form of this crystal is 2 meV per atom lower, so this one may be unstable to a distortion that this supercell can't hold."]}, "run_times": {"this_property": ["Our DFT code, r²SCAN single point (12 atoms, 75 k-points): 7 s on 4 vCPUs (AMD EPYC).", "Our DFT code, HSE06 single point with band energies (12 atoms, 32 k-points, bands at 2 k-points): 26 s on 16 vCPUs (AMD EPYC).", "Our DFT code, r²SCAN single point with band energies (12 atoms, 128 k-points, bands at 4 k-points): 8 s on 4 vCPUs (AMD EPYC).", "Our DFT code, r²SCAN DFPT Γ-point phonons, permittivity and Born charges with their ground state (12 atoms, 75 k-points, further k-points of its own for the field's response): 24 s on 16 vCPUs (AMD EPYC).", "pydefect, finite-size charge corrections, 11 runs: 2 to 3 s each on 4 vCPUs (AMD EPYC), summing to 29 s.", "Our DFT code, r²SCAN single point, 4 runs (60 atoms, 1 k-point): from 16 s to 72 s (spin-polarised) on 4 vCPUs (Intel Xeon), summing to 2.9 min.", "Its runs, timed or not, include those on the perfect crystal, and any on an element, but not those behind its hull of competing phases."]}}